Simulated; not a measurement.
{"property": "formation energy and charge levels of a defect in a 2D semiconductor or insulator", "host": "monolayer ZrNCl (β)", "formula": "ZrNCl", "defect": "an adatom of Ti", "symbol": "Ti_ad", "series": ["Adatoms on monolayer ZrNCl, with what is put in changing", "Monolayers with Ti as an adatom, with the host changing"], "method": "Plane-wave PAW DFT in our DFT code, on a free-standing monolayer that repeats only in its plane, with no symmetry and no vibrations. r²SCAN+rVV10 made 108 rough relaxations in a cell of 72 sites at one k-point, from different sites, remade bonds, random moves and net spins, and from the lowest neutral shapes among 120 relaxations in a learned potential. The search had no starts from the learned potential PET-MAD. In 3,051 other cases its starts gave a neutral form over 0.1 eV (4% of a typical gap) below the other first starts' in 1.0%, and such a form of another defect in 2.4%. That test covered only neutral states. r²SCAN+rVV10 relaxed the lowest few at each charge in the main cell of 162 sites at Γ, and HSE06, which has no dispersion here, relaxed the lowest few of those, and each charge's shape at the next. r²SCAN+rVV10 also tried HSE06's lowest. rev-vdW-DF2 relaxed only r²SCAN+rVV10's lowest, or failing that HSE06's. Each of these three functionals has its own lattice, which is held. Forces were brought under 0.025 eV/Å. The charges from −2 to +2 were tried. The screened hybrid is a single point on HSE06's structure. It is r²SCAN with a share of exact exchange that follows the sheet's calculated screening, from 16% at short range to 100% at long range. Spin–orbit coupling is only in the values that name it, which are single points with any moment along the normal. Each listed charge's lowest state in the main cell was tested by our DFT code's search for lower electronic states. A charged cell is corrected to a lone defect by our own form of the dielectric-slab correction (after Komsa and others, Phys. Rev. X 4, 031044), with r²SCAN+rVV10's static polarisabilities and the far atoms' potentials.", "lab_check_and_known_error": "This kind missed its lab check for levels, sites and ionisation energies, and passed it for the type of doping. The levels were measured by tunnelling in Mo and W dichalcogenides on substrates, while these sheets are free, and are themselves uncertain by 0.1 to 0.35 eV. With spin–orbit shifts added, HSE06's one-electron levels missed 21 measured depths by 0.30 eV on average (14% of the gap, against a mark of 10%), mostly by being shallower, and ordered 87% of clearly different pairs rightly. Its charge transition levels missed 12 by 0.29 eV (15%), the screened hybrid's by 0.27 (14%), and both ordered only 55% rightly. HSE06 had the measured type of doping in 24 of 26 cases, and the site, shape or spin in 10 of 14, some of them measured on thicker crystals, and two hosts' ionisation energies missed by 3% on average. Before doubtful measurements were set aside those were 25 of 29, 10 of 15 and, for three hosts, 6%. No formation energy was checked against a measurement. In r²SCAN+rVV10, and mostly in Mo and W dichalcogenides, a cell about twice as large moved formation energies and levels by 0.02 eV on average (under 1% of the mean energy or gap), though a shallow carrier's can move by 0.2. In that functional VASP repeated 49 formation energies to 0.02 eV on average (0.7% of their mean size), and 99 levels to under 0.01 eV (0.3% of the gap). In 59 cases from across this kind, a search with three times the starts found an HSE06 state that was over 0.1 eV lower (4% of a typical gap) at 10 of 195 charges, by up to 0.85 eV, though at none in a Mo or W dichalcogenide.", "definitions": "A defect counts as named while its guests stay near their sites and no other atom leaves its own by most of a bond. Other defects of the same atoms, such as swaps, weren't searched in full. Charge transition levels are thermodynamic, between the lowest shapes and spins found at each charge, and include the weakly screened energy of charging a sheet in vacuum. Of the band gaps, only the screened hybrid's and G₀W₀'s have that energy too, so a level just beyond another method's edge (a negative depth) can be inside a free sheet's gap. The screened hybrid's depths can be a few tenths of an eV too large, as its gap is mostly wider than G₀W₀'s and lacks spin–orbit coupling. A substrate or a dielectric would narrow the gap, and make donors and acceptors shallower. A carrier spreads over the cell if its mean weight on the outer half of the atoms is over 60% of that on all. A charge that is only such a carrier isn't counted, and a method that doesn't hold a charge has no value for its levels. A defect that is positive at mid-gap acts as a donor, and one that is negative as an acceptor, while a neutral one may still be a deep trap. There two charges are given where a level lies within 0.1 eV, and a neutral defect's spread carrier counts as given up. The screening length is 2π times the in-plane polarisability. One-electron levels are Kohn–Sham eigenvalues above that method's valence band, aligned by the far atoms with no charge correction. They're among the ten bands on either side of the last filled one, less those that spread over the cell. Without spin or spin–orbit coupling each holds two electrons. HSE06's solid reservoirs have r²SCAN+rVV10's cells, which are scaled to its own minimum unless they hold layers, chains or molecules. In a limit that is rich in one of the host's elements, the monolayer sets the other's, and no further compound is considered. A method in which the monolayer is unstable against its elements has no such limits. Heights count from the bent sheet, and nearest atoms are in Å from the defect's middle, with z along the normal. Moments are Hirshfeld's. A small v is a vacancy.", "notes": ["Ti_ad(0) has another spin within 0.05 eV in HSE06, so its spin is undecided.", "At the charge -1, r²SCAN+rVV10 didn't hold a further electron at the defect.", "At the charge -2, r²SCAN+rVV10 didn't hold a further electron at the defect.", "The charge +3 wasn't tried, and may be stable too."], "host_values": {"lattice_constants_Å": {"HSE06": [3.604], "r²SCAN+rVV10": [3.604], "rev-vdW-DF2": [3.609]}, "bonds_in_HSE06_Å": {"Zr–N": [2.13, 2.15], "Zr–Cl": [2.75]}, "band_gap_eV": {"HSE06": 2.89, "screened hybrid": 3.88, "r²SCAN+rVV10": 2.19, "rev-vdW-DF2": 1.91, "r²SCAN+rVV10 with spin–orbit coupling": 2.19, "G₀W₀ from r²SCAN, on HSE06's structure": 3.54}, "valence_band_from_the_vacuum_eV": {"HSE06": -7.43, "screened hybrid": -7.97, "r²SCAN+rVV10": -6.95, "rev-vdW-DF2": -6.88, "r²SCAN+rVV10 with spin–orbit coupling": -6.95}, "static_screening_length_in_r²SCAN+rVV10_Å": 63.2, "carriers_trapped_by_the_perfect_sheet": {"about": "In the same cells and methods, the sheet with no defect was searched for a pair of holes or of electrons that traps itself, from joined atoms and broken bonds, and in HSE06 for a single carrier, from a few distortions. A positive depth means that they are lower trapped than in the band, and a negative one that the state is metastable. No barrier to trapping was calculated, and none of this was checked against a measurement.", "states": [{"carriers": "two holes", "structure_in_HSE06": "Of the host's atoms, these have drawn together: N–N from 2.69 to 1.55 Å.", "transition": "(+2/0)", "above_the_valence_band_eV": {"HSE06": -0.13, "screened hybrid": 0.3, "r²SCAN+rVV10": -0.67}}]}, "formation_energy_eV_per_formula_unit": {"HSE06": -5.98, "r²SCAN+rVV10": -6.49, "rev-vdW-DF2": -5.94}}, "formation_energy_when_neutral_eV": {"caution": "Some of these results are doubtful; see the notes after them.", "from hcp Ti": {"HSE06": 2.06, "r²SCAN+rVV10": 2.25, "rev-vdW-DF2": 2.32}, "notes_on_the_results": {"caution": ["A carrier spreads over the cell, so this value depends on the cell's size. In r²SCAN+rVV10 it moves by +0.46 eV from Γ to the zone's boundary."]}}, "energy_released_as_the_free_neutral_atom_joins_the_sheet_eV": {"HSE06": 2.04, "r²SCAN+rVV10": 2.62, "rev-vdW-DF2": 3.09}, "charge_with_the_Fermi_level_at_mid_gap": {"HSE06": "+2", "screened hybrid": "+2", "r²SCAN+rVV10": "+2", "rev-vdW-DF2": "+2 or +1"}, "charges_stable_within_the_gap": {"HSE06": [2, 1, 0], "screened hybrid": [2, 1, 0]}, "charge_transition_levels": [{"transition": "(+2/+1)", "caution": "Some of these results are doubtful; see the notes after them.", "from_the_vacuum_eV": {"HSE06": -5.49, "screened hybrid": -5.46, "r²SCAN+rVV10": -5.65, "rev-vdW-DF2": -5.92, "r²SCAN+rVV10 with spin–orbit coupling": -5.65}, "above_the_valence_band_eV": {"HSE06": 1.94, "screened hybrid": 2.51, "r²SCAN+rVV10": 1.3, "rev-vdW-DF2": 0.96, "r²SCAN+rVV10 with spin–orbit coupling": 1.3}, "below_the_conduction_band_eV": {"HSE06": 0.95, "screened hybrid": 1.37, "r²SCAN+rVV10": 0.9, "rev-vdW-DF2": 0.96, "r²SCAN+rVV10 with spin–orbit coupling": 0.9}, "notes_on_the_results": {"caution": ["A carrier spreads over the cell, so this is a shallow, band-like level whose depth is mostly set by the cell's size, above all in the screened hybrid. In r²SCAN+rVV10 it moves by +0.18 eV from Γ to the zone's boundary."]}}, {"transition": "(+1/0)", "caution": "Some of these results are doubtful; see the notes after them.", "from_the_vacuum_eV": {"HSE06": -5.0, "screened hybrid": -4.96, "r²SCAN+rVV10": -5.15, "rev-vdW-DF2": -5.32, "r²SCAN+rVV10 with spin–orbit coupling": -5.15}, "above_the_valence_band_eV": {"HSE06": 2.43, "screened hybrid": 3.0, "r²SCAN+rVV10": 1.8, "rev-vdW-DF2": 1.56, "r²SCAN+rVV10 with spin–orbit coupling": 1.8}, "below_the_conduction_band_eV": {"HSE06": 0.46, "screened hybrid": 0.88, "r²SCAN+rVV10": 0.39, "rev-vdW-DF2": 0.35, "r²SCAN+rVV10 with spin–orbit coupling": 0.39}, "notes_on_the_results": {"caution": ["A carrier spreads over the cell, so this is a shallow, band-like level whose depth is mostly set by the cell's size, above all in the screened hybrid. In r²SCAN+rVV10 it moves by +0.28 eV from Γ to the zone's boundary."]}}], "agreement_of_the_methods": "HSE06, r²SCAN+rVV10 and rev-vdW-DF2 agree on the sign of the formation energy from the elements, and span 0.26 eV, or 11% of the largest. HSE06, screened hybrid, r²SCAN+rVV10 and rev-vdW-DF2 agree on its charge at mid-gap, though a level lies close to there. From the vacuum, the 4 functionals' (+2/+1) levels span 0.46 eV, or 16% of HSE06's gap. From the vacuum, the 4 functionals' (+1/0) levels span 0.36 eV, or 12% of HSE06's gap.", "states": [{"charge": 2, "method": "HSE06", "net_spin_μB": 2, "structure": "One Ti lies 0.54 Å beyond the sheet's outer plane of atoms, in line with a site of N along the normal, with 1 N at 2.25 Å, 3 Cl at 2.36 Å and 3 Zr at 3.20 Å. Of the host's atoms, these have drawn apart: N–Zr from 2.15 to 2.89 Å.", "largest_moments_μB": ["Ti 1.58", "Cl 0.06", "Cl 0.06", "Cl 0.06", "Zr 0.06", "Zr 0.06", "Zr 0.06"], "Bader_charges_e": ["Ti +1.52"], "one_electron_levels_in_the_gap_eV": {"HSE06": ["0.61 (×2): up, filled, 71% on Ti, 14% on Cl, 8% on N, 7% on Zr"], "r²SCAN+rVV10 with spin–orbit coupling": ["0.80 (×2): filled"]}, "charge_correction_eV": 3.75, "nearest_atoms": ["Ti 0.00 0.00 3.72", "N 0.00 0.00 1.47", "Cl 2.04 1.18 3.53", "Cl 0.00 -2.35 3.53", "Cl -2.04 1.18 3.54", "Zr 1.85 -1.07 1.34", "Zr 0.00 2.14 1.34", "Zr -1.85 -1.07 1.34", "Cl -3.59 -2.07 3.13", "Cl 3.59 -2.07 3.13", "Cl 0.00 4.15 3.13"]}, {"charge": 1, "method": "HSE06", "net_spin_μB": 1, "structure": "One Ti lies 0.50 Å beyond the sheet's outer plane of atoms, in line with a site of N along the normal, with 1 N at 2.23 Å, 3 Cl at 2.35 Å and 3 Zr at 3.17 and 3.19 (×2) Å. Of the host's atoms, these have drawn apart: N–Zr from 2.15 to 2.85 Å.", "largest_moments_μB": ["Ti 1.56", "Cl 0.05", "Cl 0.05", "Cl 0.05"], "Bader_charges_e": ["Ti +1.51"], "electrons_spread_over_the_cell": 1, "one_electron_levels_in_the_gap_eV": {"HSE06": ["0.62 (×2): up, filled, 70% on Ti, 14% on Cl, 8% on N, 7% on Zr"], "r²SCAN+rVV10 with spin–orbit coupling": ["0.79 (×2): filled"]}, "charge_correction_eV": 1.04, "nearest_atoms": ["Ti 0.00 0.00 3.68", "N 0.00 0.00 1.45", "Cl 2.03 1.19 3.55", "Cl -0.02 -2.35 3.55", "Cl -2.04 1.17 3.53", "Zr 1.84 -1.07 1.33", "Zr -0.02 2.15 1.32", "Zr -1.87 -1.06 1.32", "Cl 3.57 -2.06 3.14", "Cl -0.02 4.15 3.14", "Cl -3.61 -2.06 3.14"], "next_states_found": [{"higher_by_eV": {"HSE06": 0.11}, "net_spin_μB": 3, "structure": "One Ti lies 0.23 Å beyond the sheet's outer plane of atoms, with 1 N at 2.23 Å, 3 Cl at 2.32 and 2.48 (×2) Å and 3 Zr at 2.90 (×2) and 3.25 Å. Of the host's atoms, these have drawn apart: Cl–Zr from 2.75 to 3.51 Å (×2)."}]}, {"charge": 0, "method": "HSE06", "net_spin_μB": 2, "structure": "One Ti lies 0.48 Å beyond the sheet's outer plane of atoms, in line with a site of N along the normal, with 1 N at 2.23 Å, 3 Cl at 2.35 Å and 3 Zr at 3.18 Å. Of the host's atoms, these have drawn apart: Cl–Zr from 2.75 to 3.20 Å, Cl–Zr from 2.75 to 3.21 Å and N–Zr from 2.15 to 2.81 Å.", "largest_moments_μB": ["Ti 1.56", "Cl 0.06", "Zr 0.06", "Cl 0.05", "Cl 0.05", "Zr 0.05", "Zr 0.05"], "Bader_charges_e": ["Ti +1.50"], "electrons_spread_over_the_cell": 2, "one_electron_levels_in_the_gap_eV": {"HSE06": ["0.58: up, filled, 70% on Ti, 14% on Cl, 9% on N, 8% on Zr", "0.61: up, filled, 70% on Ti, 14% on Cl, 9% on N, 8% on Zr"], "r²SCAN+rVV10 with spin–orbit coupling": ["0.76 (×2): filled"]}, "nearest_atoms": ["Ti 0.00 0.00 3.65", "N 0.00 0.00 1.43", "Cl 0.02 -2.34 3.58", "Cl -2.02 1.19 3.58", "Cl 2.04 1.17 3.55", "Zr -1.85 -1.07 1.31", "Zr 1.87 -1.05 1.31", "Zr 0.03 2.15 1.31", "Cl -3.57 -2.06 3.15", "Cl 0.02 4.15 3.14", "Cl 3.61 -2.06 3.14"], "next_states_found": [{"higher_by_eV": {"HSE06": 0.05}, "net_spin_μB": 0, "structure": "One Ti lies 0.47 Å beyond the sheet's outer plane of atoms, in line with a site of N along the normal, with 1 N at 2.22 Å, 3 Cl at 2.35 Å and 3 Zr at 3.17 Å. Of the host's atoms, these have drawn apart: N–Zr from 2.15 to 2.80 Å. Its moments are opposed (a broken-symmetry state), so this isn't a true gap between multiplets."}, {"higher_by_eV": {"HSE06": 0.15}, "net_spin_μB": 2, "structure": "One Ti lies 0.20 Å beyond the sheet's outer plane of atoms, with 1 N at 2.23 Å, 3 Cl at 2.31 and 2.49 (×2) Å and 3 Zr at 2.88 (×2) and 3.28 Å. Of the host's atoms, these have drawn apart: Cl–Zr from 2.75 to 3.61 Å (×2)."}]}], "lowest_neutral_shapes_of_the_search": [{"method": "r²SCAN+rVV10, roughly, in the small cell", "above_the_lowest_eV": 0.0, "net_spin_μB": 0, "structure": "One Ti lies 0.12 Å beyond the sheet's outer plane of atoms, in line with a site of N along the normal, with 1 N at 2.09 Å, 3 Cl at 2.35 Å and 3 Zr at 2.92 Å."}, {"method": "r²SCAN+rVV10, roughly, in the small cell", "above_the_lowest_eV": 0.11, "net_spin_μB": 2, "structure": "One Ti lies 0.15 Å beyond the sheet's outer plane of atoms, with 1 N at 2.19 Å, 3 Cl at 2.30, 2.48 and 2.50 Å and 3 Zr at 2.83, 2.85 and 3.28 Å. Of the host's atoms, these have drawn apart: Cl–Zr from 2.75 to 3.66 Å and Cl–Zr from 2.75 to 3.67 Å."}, {"method": "r²SCAN+rVV10, roughly, in the small cell", "above_the_lowest_eV": 0.47, "net_spin_μB": 2, "structure": "One Ti lies 1.14 Å beyond the sheet's outer plane of atoms, in line with a site of Zr along the normal, with 3 Cl at 2.44 Å and 1 Zr at 3.03 Å."}, {"method": "r²SCAN+rVV10, roughly, in the small cell", "above_the_lowest_eV": 0.52, "net_spin_μB": 4, "structure": "One Ti lies 0.56 Å beyond the sheet's outer plane of atoms, in line with a site of N along the normal, with 3 Cl at 2.38 Å, 1 N at 2.59 Å and 3 Zr at 3.21 (×2) and 3.22 Å."}], "run_times": ["r²SCAN+rVV10 single point in our DFT code (72 atoms): 18 s on 4 vCPUs (AMD EPYC).", "r²SCAN+rVV10 rough relaxations of the search, up to eight in turn, in our DFT code, 21 runs (73 atoms): 71 to 8,815 s each on 4 vCPUs (AMD EPYC 9755).", "relaxations with a learned potential, and not DFT (73 atoms): 6 s on one shared H100.", "r²SCAN+rVV10 single point in our DFT code, 5 runs (162 to 163 atoms): 46 to 265 s each on 16 vCPUs (AMD EPYC, AMD EPYC 9755).", "r²SCAN+rVV10 relaxation in our DFT code, 13 runs (163 atoms): 144 to 573 s each on 16 vCPUs (AMD EPYC 9755, Intel Xeon 6975P-C, Intel Xeon Platinum 8488C).", "HSE06 single point in our DFT code (162 atoms): 19 s on one H200.", "HSE06 relaxation in our DFT code, 9 runs (163 atoms): 17 to 79 s each on one H100.", "HSE06 search for a lower electronic state in our DFT code, 3 runs (163 atoms): 51 to 60 s each on one H100.", "r²SCAN+rVV10 search for a lower electronic state in our DFT code, 4 runs (163 atoms): 543 to 2,065 s each on 16 vCPUs (AMD EPYC 9755).", "screened hybrid single point in our DFT code (162 atoms): 34 s on one H200.", "screened hybrid single point with a search for a lower electronic state in our DFT code, 3 runs (163 atoms): 139 to 193 s each on one H100.", "rev-vdW-DF2 single point in our DFT code (162 atoms): 36 s on 16 vCPUs (AMD EPYC).", "rev-vdW-DF2 relaxation with a search for a lower electronic state in our DFT code, 3 runs (163 atoms): 491 to 718 s each on 16 vCPUs (AMD EPYC 9755).", "r²SCAN+rVV10 spin–orbit single point in our DFT code (162 atoms): 17 s on one H200.", "r²SCAN+rVV10 spin–orbit single point with a search for a lower electronic state in our DFT code, 3 runs (163 atoms): 41 to 52 s each on one H100."]}